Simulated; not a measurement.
{"formula": "RhF4", "space_group": "Cmmm", "property": "orbital make-up of the electronic states", "method": {"name": "r²SCAN+rVV10, with Löwdin's projections of the states", "program": "our DFT code", "known_error": "In our tests on 61 crystals, our DFT code and VASP agreed within 0.05 eV on a centre and 1 point on a share nine times in ten, but another choice of orbitals often changes a share by 10 to 60% of itself, and typically moves a centre by 0.1 eV, or by 0.3 for an early metal's d and 0.7 for a metal's p."}, "notes": ["Our DFT code projects the states on free atoms' orbitals, made orthogonal by Löwdin's method, and our own script averages over energy, so counts and shares are approximate.", "A shell's centre is the mean energy of the middle 80% of its filled states, over all its element's atoms, and its marks are the means around their 10% and 90% points. Its count includes its share of the bonds, so a formally empty shell has one too.", "What a shell has below the lowest energy that is counted, as in the 2s bands of N, O and F, is left out, so its count can be short.", "Energies are from the valence-band top, and states are counted down to −12 eV. A shell may have gaps between its marks, so its centre is a mean and needn't be a level. Weight in a distant band can pull a mark far out, and the centre too.", "The shares of the highest filled and the lowest empty state are means over any states that are degenerate with them. Those within 0.3 eV can differ, since a flatter band nearby can outweigh that state.", "The rest of the states lies in shells that aren't named, such as most elements' outer s, or in no orbital, as between the atoms. Most metals' empty p shells aren't projected on, so their neighbours' counts and shares take in part of that weight.", "The remaining notes are on the crystal's structure and ground state.", "Without a U, the gap in r²SCAN+rVV10 of a compound with moments on an open d shell can be several times too narrow.", "r²SCAN+rVV10 can choose the wrong magnetic order, or give one to a crystal that really has none."], "caution": "The crystal's structure or ground state is in some doubt; see the notes after the results.", "structure": {"cell": {"a": 5.705, "b": 7.029, "c": 3.063}, "sites": [["Rh", "2a", 0, 0, 0], ["F", "4h", 0.2175, 0, 0.5], ["F", "4i", 0, 0.2644, 0]], "relaxed_in": "r²SCAN+rVV10", "starting_structure": "a calculated one from the Open Quantum Materials Database"}, "values": {"filled_shells": {"Rh 4d": {"electrons_per_atom": 6.7, "centre_eV": -3.72, "lower_mark_eV": -7.2, "upper_mark_eV": -0.5}, "F 2p": {"electrons_per_atom": 5.4, "centre_eV": -4.28, "lower_mark_eV": -6.8, "upper_mark_eV": -1.9}}, "shares_within_0.3_eV_of_the_valence_band_top_percent": {"Rh 4d": 53, "F 2p": 46, "the rest": 1}, "shares_within_0.3_eV_of_the_conduction_band_bottom_percent": {"Rh 4d": 58, "F 2p": 40, "the rest": 1}, "shares_of_the_highest_filled_state_percent": {"Rh 4d": 52, "F 2p": 47, "the rest": 1}, "shares_of_the_lowest_empty_state_percent": {"Rh 4d": 60, "F 2p": 39, "the rest": 1}}, "ground_state": {"method": "r²SCAN+rVV10", "program": "our DFT code", "energy_above_hull_meV_per_atom": 63, "magnetic_order": "antiferromagnetic"}, "notes_on_the_results": {"notes": ["The remaining notes are on the crystal's structure and ground state.", "The crystal lies 63 meV per atom above another structure of this formula, one built by analogy with a form of IrF₄, in space group Fdd2.", "The ground state leaves out spin–orbit coupling, which is strong on Rh, and can change or remove the moments, and with them the order and any gap."]}, "run_times": {"this_property": ["Our DFT code, r²SCAN+rVV10 single point with density of states (10 atoms, 245 k-points, 1,521-point k-mesh for the density of states, spin-polarised): 24 s on 16 vCPUs (Intel Xeon)."]}}